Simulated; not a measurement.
{"host": "amorphous Ti₃₈B₂₅N₃₇", "what": "The cells of an amorphous conductor, as hosts for diffusing guests.", "lab_check": "Only four hosts' densities were compared with measured ones, and with no pass mark. The main method's was 3% under that of Ta–Si–N (from Pokela et al.'s atomic density, 1991), 7% over that of Ni–P (Ogi et al., 2002), 0.2% under that of CuZr (as quoted in arXiv:2508.11989), and 3% under that of Pd₄Si (as quoted by Rodríguez et al., 2022).", "method": "Plane-wave PAW r²SCAN, with a Gaussian smearing of 0.1 eV. The lattices and values are on a shifted 2×2×2 mesh, and the atoms were last relaxed at the one k-point (¼, ¼, ¼). PBEsol's and RPBE's densities only scale those cells to the same pressure. The states at the Fermi level are a mean over 0.5 eV, of both spins. Neighbours lie within 0.45 Å of the sum of the two covalent radii.", "cells": "3 periodic cells with no surface, chosen from four or five for a low energy and no strong Bragg peak, though so small a cell can be partly ordered or demixed. Learned potentials quenched them from the melt (NEP89, under 1 GPa, at about 7 and 8 K/ps; PET-MAD-S 1.6 at about 300 K/ps), with springs to keep hot anions from pairing. The learned PET-MAD-S 1.6 annealed each briefly and kept whichever of 400 or more local disturbances, swaps of unlike atoms among them, lowered it, and r²SCAN relaxed it to about zero stress. Such a glass can still settle further, and a deposited film can be more porous, less pure or crystalline.", "atoms_in_a_cell": {"B": 30, "N": 45, "Ti": 45}, "in_r²SCAN_without_spin": {"density_g_cm3": 4.27, "one_cell's_rough_bulk_modulus_GPa": 180, "states_at_the_Fermi_level_per_eV_and_atom": 0.31, "mean_Bader_charges_e": {"B": 0.27, "N": -1.88, "Ti": 1.7}}, "density_g_cm3": {"r²SCAN": 4.27, "PBEsol": 4.34, "RPBE": 4.14}, "neighbours_in_r²SCAN": {"B around B": {"count": 1.42, "mean_Å": 1.76}, "N around B": {"count": 1.22, "mean_Å": 1.48}, "Ti around B": {"count": 4.91, "mean_Å": 2.45}, "B around N": {"count": 0.81, "mean_Å": 1.48}, "Ti around N": {"count": 4.15, "mean_Å": 2.12}, "B around Ti": {"count": 3.27, "mean_Å": 2.45}, "N around Ti": {"count": 4.15, "mean_Å": 2.12}, "Ti around Ti": {"count": 7.93, "mean_Å": 3.1}}, "cells_in_r²SCAN_Å": [{"lattice": [[11.199, 0.026, 0.007], [0.021, 10.534, -0.231], [0.006, -0.23, 10.486]], "atoms": "B 4.36 8.46 0.38; B 3.28 3.09 0.07; B 4.14 7.40 9.16; B 8.14 6.75 6.55; B 8.90 9.66 6.64; B 10.62 10.22 1.94; B 10.04 3.72 5.97; B 1.40 3.79 3.86; B 6.38 2.73 5.05; B 0.66 3.24 -0.06; B 5.42 4.12 5.38; B 9.55 2.11 6.51; B 4.49 7.51 1.94; B 8.59 3.30 7.25; B 7.62 2.10 6.19; B 4.65 0.54 8.05; B 8.69 0.64 5.95; B 6.54 8.51 4.87; B 0.08 2.16 2.34; B 2.39 6.32 8.09; B 10.54 3.06 0.96; B 0.94 5.84 7.34; B 1.99 2.09 9.89; B 8.26 5.63 3.68; B 8.00 6.94 4.83; B 0.50 4.47 6.27; B 7.86 8.40 6.05; B 5.03 6.01 1.47; B 0.03 4.42 9.88; B 1.23 1.41 8.56; N 8.67 3.70 8.72; N 3.51 3.72 7.35; N 0.29 2.97 3.49; N 11.06 7.77 4.99; N 7.22 0.29 1.75; N 10.22 8.93 2.51; N 3.54 -0.11 8.73; N 8.69 2.34 3.21; N 5.86 3.84 8.96; N 5.94 0.91 8.57; N 7.18 3.19 0.78; N 3.81 10.08 2.72; N 5.80 4.94 6.54; N 7.13 8.06 1.81; N 8.45 0.98 9.66; N 1.96 10.13 0.32; N 3.00 9.61 5.07; N 1.14 9.09 7.03; N 10.29 5.52 10.15; N 4.44 1.01 6.62; N 2.60 7.52 8.93; N 5.17 9.64 0.07; N 10.83 8.23 9.23; N 7.98 8.71 9.89; N 2.88 1.79 4.14; N 1.51 4.09 5.30; N 3.47 4.27 10.14; N 5.37 4.90 2.40; N 1.52 1.49 7.13; N 5.21 7.23 8.23; N 5.80 2.11 3.75; N 6.14 9.82 4.29; N 10.94 5.72 3.14; N 9.09 6.53 7.64; N 8.25 5.35 2.27; N 2.28 4.36 2.82; N 4.19 2.50 1.02; N 3.27 6.85 4.98; N 0.06 0.54 8.97; N 7.54 5.90 10.02; N 1.48 7.03 1.29; N 9.97 0.02 0.92; N 0.11 0.01 5.02; N 4.15 4.25 4.70; N 0.29 0.73 2.62; Ti 9.60 9.88 9.25; Ti 7.33 5.12 8.19; Ti 2.64 10.38 6.79; Ti 6.98 3.64 2.82; Ti 0.87 5.11 1.66; Ti 4.02 3.02 3.04; Ti 2.55 8.80 1.65; Ti 5.43 2.72 7.25; Ti 4.53 5.16 8.37; Ti 5.66 9.55 2.03; Ti 6.85 10.32 9.99; Ti 9.75 9.30 4.54; Ti 1.31 9.19 8.98; Ti 10.89 0.27 6.93; Ti 0.53 1.05 0.48; Ti 9.73 4.05 3.08; Ti 7.43 0.91 3.71; Ti 8.60 4.76 0.45; Ti 8.52 9.27 1.44; Ti 4.52 0.64 4.49; Ti 3.22 6.42 0.18; Ti 10.18 6.03 4.95; Ti 9.14 7.09 9.51; Ti 9.95 2.21 9.13; Ti 10.22 1.63 4.44; Ti 0.74 6.58 9.62; Ti 6.47 6.71 2.97; Ti 4.30 8.40 4.13; Ti 1.78 8.07 5.42; Ti 3.50 0.60 0.11; Ti 3.68 5.75 3.34; Ti 5.94 6.99 6.47; Ti 0.31 7.53 2.94; Ti 5.36 4.14 0.41; Ti 2.89 5.28 6.09; Ti 6.36 7.59 0.03; Ti 7.19 2.44 9.35; Ti 7.74 4.60 5.56; Ti 2.82 2.51 6.02; Ti 1.83 0.14 3.98; Ti 8.70 1.75 1.22; Ti 10.60 8.00 7.08; Ti 10.21 4.93 7.88; Ti 6.67 -0.08 6.49; Ti 1.99 4.06 8.80"}, {"lattice": [[10.68, 0.218, 0.171], [0.218, 10.849, 0.326], [0.179, 0.332, 10.307]], "atoms": "B 8.82 6.77 3.73; B 8.17 6.77 1.36; B 4.49 6.72 9.01; B 4.64 1.48 9.26; B 0.61 1.69 9.39; B 5.08 10.71 3.26; B 8.26 4.22 9.09; B 10.83 11.18 9.35; B 2.20 4.10 9.10; B 10.92 10.76 3.58; B 1.92 6.40 0.40; B 5.43 1.97 6.85; B 6.01 6.74 3.22; B 8.50 0.69 7.00; B 3.74 7.37 10.45; B 2.19 2.18 6.76; B 1.60 5.52 9.63; B 9.89 1.71 5.05; B 7.46 6.13 2.85; B 8.36 7.20 8.51; B 6.76 2.49 2.19; B 2.37 8.51 3.56; B 1.69 2.65 8.42; B 0.96 9.50 9.54; B 2.88 3.39 2.95; B 0.42 10.92 5.04; B 9.43 10.44 2.91; B 6.35 4.29 5.74; B 10.62 2.17 0.83; B 8.80 5.87 9.53; N 2.83 3.43 6.12; N 4.80 1.34 0.41; N 7.43 7.90 0.85; N 7.74 6.82 7.22; N 6.01 2.85 5.78; N 10.81 4.84 6.18; N 0.70 7.36 7.42; N 7.83 10.43 6.76; N 7.52 3.39 3.06; N 2.49 10.74 1.17; N 9.20 6.00 0.64; N 8.15 10.87 3.59; N 5.62 8.32 5.64; N 3.01 9.39 4.57; N 9.44 9.41 1.85; N 5.43 5.38 5.68; N 7.67 2.17 0.99; N 2.70 6.30 5.88; N 2.52 1.95 3.50; N 1.01 7.02 1.40; N 4.72 10.89 9.24; N 3.13 3.34 1.48; N 9.63 0.50 7.93; N 5.86 9.67 2.58; N 4.27 8.26 0.70; N 4.58 5.40 8.42; N 1.92 4.56 3.43; N 8.97 8.49 8.73; N 7.65 11.08 10.15; N 10.03 2.83 4.10; N 9.24 3.45 8.24; N 10.19 3.49 1.28; N 7.80 4.55 5.78; N 1.42 7.52 4.03; N 5.57 2.28 8.31; N 8.76 8.06 4.43; N 0.35 9.71 5.87; N 8.77 1.79 6.03; N 4.34 3.50 3.66; N 5.87 4.80 0.58; N 10.06 6.02 3.44; N 3.34 8.80 7.32; N 5.04 0.51 4.22; N 4.62 6.34 3.04; N 2.83 0.82 6.52; Ti 3.61 4.84 4.93; Ti 10.64 4.15 9.59; Ti 10.60 7.16 9.48; Ti 4.53 1.96 2.34; Ti 3.93 3.54 7.90; Ti 2.45 10.91 3.27; Ti 4.09 2.00 5.19; Ti 3.78 5.03 10.43; Ti 6.28 3.23 10.16; Ti 2.73 6.41 2.59; Ti 2.44 0.33 8.41; Ti 7.53 2.91 7.25; Ti 8.84 9.61 10.36; Ti 7.08 6.62 5.26; Ti 9.15 1.96 2.52; Ti 6.65 11.15 8.47; Ti 4.20 9.98 6.07; Ti 6.94 8.68 7.08; Ti 5.77 4.52 2.66; Ti 0.27 5.10 1.63; Ti 6.74 0.37 1.49; Ti 8.81 4.44 4.10; Ti 0.88 5.75 4.60; Ti 8.10 4.28 1.13; Ti 2.50 1.89 0.24; Ti 6.59 5.74 8.78; Ti 6.76 1.04 5.15; Ti 1.52 5.41 7.26; Ti 4.42 10.27 1.10; Ti 4.74 8.41 3.70; Ti 5.71 6.82 1.01; Ti 0.39 10.64 1.14; Ti 8.80 1.78 9.57; Ti 4.72 8.95 8.93; Ti 10.53 9.38 7.85; Ti 10.56 8.13 2.92; Ti 4.40 6.90 6.76; Ti 9.14 5.29 7.21; Ti 9.18 9.88 5.08; Ti 7.56 8.59 2.76; Ti 1.86 8.23 5.98; Ti 10.53 2.27 7.35; Ti 2.24 8.67 0.99; Ti 1.19 2.89 4.72; Ti 2.28 7.86 8.67"}, {"lattice": [[10.525, 0.205, 0.09], [0.203, 10.817, -0.124], [0.091, -0.127, 10.525]], "atoms": "B 4.85 5.18 0.36; B 6.81 3.32 8.95; B 5.58 6.87 3.78; B 6.72 0.37 2.33; B 6.54 0.61 4.20; B 1.66 7.44 5.65; B 6.93 1.62 1.18; B 0.37 4.45 3.53; B 8.25 7.68 8.96; B 1.60 5.09 2.51; B 0.33 4.17 8.23; B 5.04 6.50 9.90; B 2.36 8.00 2.19; B 3.21 1.78 2.39; B 7.38 9.92 6.03; B 0.87 8.22 1.22; B 3.95 0.37 6.66; B 10.00 2.25 1.44; B 7.10 3.99 5.28; B 2.85 9.96 8.82; B 3.37 2.74 3.77; B 2.73 6.35 2.78; B 9.56 1.29 2.87; B 1.09 10.41 5.19; B 5.63 6.51 8.27; B 4.16 5.97 3.66; B 1.40 0.32 8.40; B 3.81 9.16 2.42; B 0.96 8.76 4.82; B 0.42 10.71 7.10; N 3.46 1.68 6.54; N 8.61 6.30 6.30; N 5.56 10.36 9.50; N 2.99 7.45 6.32; N 4.95 9.22 1.50; N 1.64 6.94 9.08; N 7.12 4.51 3.94; N 3.70 4.35 10.41; N 8.26 5.16 1.11; N 2.26 0.68 2.19; N 9.63 5.32 3.85; N 6.54 7.02 2.57; N 0.91 6.17 5.57; N 9.65 8.07 8.62; N 7.44 9.87 1.79; N 10.59 3.32 7.31; N 10.39 4.14 9.76; N 3.24 10.61 10.03; N 6.19 7.31 5.02; N 1.76 1.70 8.97; N 0.58 9.58 0.63; N 9.01 7.79 3.36; N 8.26 10.28 9.79; N 3.33 4.53 6.55; N 7.05 10.84 7.19; N 8.06 2.46 8.68; N 5.48 2.53 8.76; N 5.31 7.79 7.62; N 0.83 3.57 4.72; N 8.29 3.53 6.03; N 3.95 7.31 10.35; N 4.08 10.02 5.74; N 9.30 2.21 3.92; N 5.95 4.35 6.16; N 5.96 1.72 4.90; N 1.11 0.77 4.55; N 7.22 10.19 4.59; N 8.56 9.02 6.18; N 10.54 7.15 1.01; N 9.75 10.67 2.90; N 7.85 7.45 10.34; N 4.10 2.19 1.34; N 9.85 1.66 0.12; N 6.90 3.01 1.69; N 9.47 0.79 7.06; Ti 9.06 10.92 0.96; Ti 7.08 7.64 6.75; Ti 6.33 4.99 2.21; Ti 3.12 0.50 4.39; Ti 2.32 9.44 6.73; Ti 2.40 4.87 4.66; Ti 10.47 4.86 1.18; Ti 8.55 7.05 1.53; Ti 3.84 1.23 8.71; Ti 1.23 0.60 0.31; Ti 4.55 4.37 8.39; Ti 10.04 4.90 6.04; Ti 8.32 3.23 0.11; Ti 9.99 7.69 6.55; Ti 1.88 5.81 7.40; Ti 6.96 5.59 9.97; Ti 10.16 1.95 8.71; Ti 3.35 8.17 4.32; Ti 10.15 2.25 5.63; Ti 9.25 9.40 4.25; Ti 1.09 2.30 3.14; Ti 5.55 2.09 2.94; Ti 8.84 9.89 7.98; Ti 4.37 0.23 0.85; Ti 2.12 3.03 7.14; Ti 7.77 1.76 6.92; Ti 4.72 6.16 6.15; Ti 6.17 9.06 3.14; Ti 0.50 6.89 3.48; Ti 10.39 6.29 9.40; Ti 0.80 8.78 9.19; Ti 7.97 6.38 4.29; Ti 5.38 3.09 0.25; Ti 1.24 10.04 2.76; Ti 2.13 6.39 0.46; Ti 5.42 9.78 7.62; Ti 3.54 4.21 2.02; Ti 8.70 3.75 2.91; Ti 3.48 7.63 8.53; Ti 6.72 9.25 0.09; Ti 4.58 7.17 1.68; Ti 6.79 0.88 9.42; Ti 7.41 5.02 7.31; Ti 1.98 3.56 9.82; Ti 4.58 3.02 5.54"}], "run_times": ["r²SCAN relaxations of a host's cell, and its pressures in PBEsol and RPBE, in the DFT code, 2 runs (120 atoms): 38 to 42 s each on one H100.", "r²SCAN relaxations of a host's cell, and its pressures in PBEsol and RPBE, in the DFT code, 2 runs (120 atoms): 47 to 67 s each on one H200.", "a search for open vacancies on the learned potential PET-MAD-S 1.6, 3 runs (120 atoms): 1,531 to 1,879 s each on 8 vCPUs (AMD EPYC, Intel Xeon).", "a search for paths on the learned potential PET-MAD-S 1.6, 3 runs (119 atoms): 2,254 to 3,527 s each on 4 vCPUs (AMD EPYC).", "r²SCAN relaxations and elastic bands in the DFT code, for a hop into a vacancy, 10 runs (119 atoms): 24 to 74 s each on one H200.", "r²SCAN relaxations and elastic bands in the DFT code, for a hop into a vacancy, 2 runs (119 atoms): 46 s each on one H100.", "searches for lower electronic states, and single points in r²SCAN, PBEsol and RPBE, in the DFT code (120 atoms): 36 s on one H100.", "searches for lower electronic states, and single points in r²SCAN, PBEsol and RPBE, in the DFT code, 2 runs (120 atoms): 26 to 29 s each on one H200.", "r²SCAN relaxations at two volumes in the DFT code (120 atoms): 14 s on one H100."]}